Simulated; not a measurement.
{"formula": "LiBaPaTe3", "space_group": "P2_1/m", "property": "magnetic ground state among collinear orders", "method": {"name": "r²SCAN+rVV10", "program": "dft", "known_error": "On compounds of Ce, Yb and the actinides in our tests, it told rightly whether a magnet has a net moment or is an antiferromagnet in 29 of 41, and gave moments to 30 of 43 that have no magnetic order. Its competing phases and elements may have used any of our builds. Put on one zero, their energies agreed within 0.13 meV per atom in nine of ten, but about one magnetic run in fifty ended in another state."}, "notes": ["The moments are spins alone, and a site's is that within a sphere whose radius is about 0.4 of its atom's shortest bond.", "A label such as Te2 counts that element's sites, in the structure's order.", "The values with spin–orbit coupling rest on a further run, with no atom moved and the spins started along c. All the others leave it out.", "The polarisation is averaged over about 0.1 eV.", "Few compounds of Pa have been made, so a missing competing phase is likelier than usual.", "A partly filled 5f shell has several states in r²SCAN, and a calculation can end in one that is up to 0.1 eV per atom above the lowest, with another gap and another ranking of the magnetic orders. In our tests, r²SCAN's volumes for metals with moments on uranium, plutonium or americium ran from 6% too small to 15% too large.", "r²SCAN+rVV10 can give a metal moments that are too large, or that the real one lacks, and can choose the wrong order."], "caution": "Some of these results are doubtful; see the notes after them.", "values": {"magnetic_order": "ferromagnetic", "kind_of_order_is_decided_in_this_method": false, "net_moment_μB_per_formula_unit": 1.91, "magnetisation_T": 0.11, "site_moments_μB": {"Pa": 1.41, "Te2": -0.03}, "spin_polarisation_at_fermi_level_percent": 32, "with_spin_orbit": {"sizes_of_spin_moments_μB": {"Pa": 1.32}, "net_spin_moment_μB_per_formula_unit": 1.88}, "without_it_on_the_same_k_points": {"sizes_of_spin_moments_μB": {"Pa": 1.41}, "net_spin_moment_μB_per_formula_unit": 1.92}, "list_of_orders": [{"order": "parallel spins", "energy_meV_per_magnetic_atom": 0}, {"order": "spins opposed in none of the Pa–Pa pairs at 3.94 Å, none at 8.20 Å and all at 8.55 Å", "energy_meV_per_magnetic_atom": 1.1}, {"order": "spins opposed in none of the Pa–Pa pairs at 3.94 Å, all at 8.20 Å and none at 8.55 Å", "energy_meV_per_magnetic_atom": 2.1}, {"order": "spins opposed in none of the Pa–Pa pairs at 3.94 Å, all at 8.20 Å and all at 8.55 Å", "energy_meV_per_magnetic_atom": 2.5}, {"order": "spins opposed in all of the Pa–Pa pairs at 3.94 Å, none at 8.20 Å and all at 8.55 Å", "energy_meV_per_magnetic_atom": 154}]}, "structure": {"cell": {"a": 9.46, "b": 4.454, "c": 9.931, "beta": 107.38}, "sites": [["Li", "2e", 0.0855, 0.25, 0.0952], ["Ba", "2e", 0.1848, 0.25, 0.7488], ["Pa", "2e", 0.6477, 0.25, 0.635], ["Te", "2e", 0.1178, 0.25, 0.3773], ["Te", "2e", 0.5582, 0.25, 0.3067], ["Te", "2e", 0.7814, 0.25, 0.9678]], "relaxed_in": "r²SCAN+rVV10", "starting_structure": "a calculated one from the Alexandria database"}, "ground_state": {"method": "r²SCAN+rVV10", "program": "dft", "energy_above_hull_meV_per_atom": 31}, "notes_on_the_results": {"notes": ["By their coarse meshes of k-points, the list's energies can be several meV off.", "The moments on protactinium are the spins alone, without the orbital moment, which opposes the spin and is usually as large or larger. The real moments on protactinium, and their order, may be quite different, and in many such metals they vanish.", "The magnetic order is undecided, since the lowest states are too close to rank with confidence. One of them has opposed spins and no net moment, and the values are for another.", "This is the lowest state found from 12 collinear starts. The list's distances and energies, per Pa, are from rougher runs with fewer k-points, on the structure relaxed from parallel spins. With the full k-points, and relaxed only where that promised a gain, the best other state lies 0.9 meV per Pa higher. The list leaves out further states, from +68 up.", "It isn't a half-metal: the minority spin has a gap of 1.34 eV, but the Fermi level lies 0.28 eV above it. DFT can miss strong correlation in the 5f bands of protactinium, so the real states at the Fermi level may be quite different.", "Spin–orbit coupling takes the ground state's density of states at the Fermi level from 0.09 to 0.11 per eV per atom."]}}